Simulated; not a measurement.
{"formula": "WB4", "space_group": "P6_3/mmc", "property": "the elastic constants, and the bulk, shear and Young's moduli", "method": {"name": "small strains, starting from the crystal as relaxed in revTPSS", "program": "VASP 6.6.1", "run_in": "revTPSS", "as_run": ["VASP strained the relaxed crystal, in revTPSS."], "in_general": "The cell is strained slightly along each independent direction, its atoms are relaxed, and the elastic constants are read from the stresses, in the ground state's own method and magnetic order. The moduli are Hill's means for a dense polycrystal at 0 K. They say how a perfect crystal gives at first, and nothing of when it yields or breaks. Our DFT code, VASP or ABINIT gives the forces and stresses, and our own scripts fit the constants to them. Outside our DFT code they also relax the atoms, and they correct VASP's stress for its cutoff.", "caveats": ["Two compounds called WB₄ have this group. This is the stoichiometric one, made under high pressure, and a model of the usual one, which is about WB₄.₂, is calculated apart."]}, "notes": ["VASP strained the relaxed crystal, in revTPSS."], "values": {"bulk_modulus_in_GPa": 311, "shear_modulus_in_GPa": 221, "Young's_modulus_in_GPa": 536}, "structure": {"cell": {"a": 2.93, "c": 10.97}, "sites": [["W", "2c", "1/3", "2/3", 0.25], ["B", "4f", "1/3", "2/3", 0.0456], ["B", "4f", "1/3", "2/3", 0.6114]], "relaxed_in": "revTPSS", "starting_structure": "a calculated one from the Open Quantum Materials Database"}, "notes_on_the_results": {"notes": ["Elastic constants in GPa (atoms relaxed under strains of about 2%, x along a and y in the plane of a and b): C₁₁ = 580, C₁₂ = 135, C₁₃ = 108, C₃₃ = 1008, C₄₄ = 166.", "A polycrystal, by Hill's mean: bulk modulus 311 GPa, shear modulus 221 GPa, Young's modulus 536 GPa, Poisson's ratio 0.21."]}, "run_times": {"this_calculation": ["The learned potential PET-OMat, finite-difference Hessian to precondition DFT's relaxation, 4 runs (10 atoms): 10 to 12 s each on 4 vCPUs (AMD EPYC), summing to 44 s.", "VASP, revTPSS relaxation in a fixed cell for the elastic constants, 2 runs (10 atoms, 2,400 k-points, 3 steps): 1.9 to 2.0 min each on 16 vCPUs.", "VASP, revTPSS relaxation in a fixed cell for the elastic constants, 2 runs (10 atoms, 2,400 k-points, 4 steps): 7.2 to 18 min each on 32 vCPUs (AMD EPYC).", "Together these used 15 vCPU-hours."]}}